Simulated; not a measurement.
{"material": "amorphous SiO₂/largely crystalline HfO₂ with an oxide layer of 50% Ca and 50% Mg", "family": "dipole layers between amorphous silica and largely crystalline hafnia", "design": {"dopant": "Mg", "codopant": "Ca", "share": 50}, "added_cations_1e14_per_cm2": {"Ca": 3.63, "Mg": 3.63}, "method": "Learned potentials made this structure. NEP89 quenched the two films, and PET-MAD relaxed them, and then, with every mass set to 25 u, melted the middle of the stack at 5000 K, held it at 3200 K for 4.5 ps, cooled it to 1400 K in 9 ps and then to 100 K, and relaxed it. r²SCAN at 500 eV (PAW, Γ point, dipole correction) then relaxed it for up to 12 steps, towards 0.12 eV/Å. Atoms tagged 0 stayed where the potentials put them, and those tagged 2 moved as one body. The undoped stacks' and crystalline oxides' values were calculated beforehand in the DFT code, with the same PAW files. A threshold shift is the vacuum step of a blank, which is the same stack with a layer of HfO₂, less this stack's.", "check_against_measurements": "This method missed its check: for six elements, differences between mean shifts were 0.32 V off, where 0.25 was allowed and predicting no change gives 0.44. That supports a large change's direction, and not its size. The other quantities are unchecked. No measured shift was compared for Ca.", "limits": "There is no silicon channel, gate metal or fixed charge, and the layer was put at the interface by hand. The potentials have no explicit long-range electrostatics. PET-MAD's energies favour large dipoles more than r²SCAN's do, so it probably exaggerates differences between layers. The slab's free faces can set its gap. The melt's height is fixed by an assumed volume for each oxide, which the added thickness mostly repeats.", "note": "This is one small glass. Its step scatters from glass to glass by 0.6 to 1.2 V, depending on the layer, so only the mean of many is a prediction. A state's shares are as the DFT code divides it among the atoms, and another division would give other shares.", "zero_of_the_shifts": "The blank only adds HfO₂ to HfO₂, which should shift nothing, yet its vacuum step lies 0.26 ± 0.05 V from that of the stack with no layer, for an unknown cause. So the zero of these shifts is unsure by about that much, and those from the blank were mostly more negative than the measured ones.", "threshold_shift_of_all_cells_V": {"mean": -0.598, "standard_error": 0.076, "cells": 128, "mean_from_the_stack_with_no_layer": -0.333}, "r2SCAN": {"vacuum_step_hafnia_less_silica_eV": -1.069, "slab_gap_eV": 4.152, "highest_filled_state_shares": {"O": 0.96, "Si": 0.02, "Hf": 0.0, "Mg": 0.02, "Ca": 0.01}, "lowest_empty_state_shares": {"O": 0.41, "Si": 0.0, "Hf": 0.58, "Mg": 0.0, "Ca": 0.0}, "threshold_shift_V": -0.49, "largest_force_left_eV_per_angstrom": 0.268, "dopants": {"Ca": {"effective_coordination_number": 4.38, "oxygen_bond_angstrom": 2.341, "share_of_its_oxygens_on_Si": 0.88, "share_of_its_oxygens_on_Hf": 0.29}, "Mg": {"effective_coordination_number": 3.56, "oxygen_bond_angstrom": 1.956, "share_of_its_oxygens_on_Si": 0.77, "share_of_its_oxygens_on_Hf": 0.23}}, "Si_O_Si_bridges": 39, "oxygens_on_one_Si": 18, "O_O_bonds": 0}, "structure_from_the_learned_potentials": {"cell_angstrom": [10.5, 10.5, 28.0], "elements": "O O Si O O O O Si Si O O Si O O O Si O O Si Si Si O O Si O O O Si O O Si Si O O O O O Si Si O O O Si Si O O Si O O Si O O O O O O O O O Si O Si Si O O O O Si Si O O Si O Hf O Hf O Hf Hf O O Hf Hf O O O O Hf O O O O O O O Hf O Hf O Hf O Hf O O Hf O O Hf O O O Hf O Hf O O O O O Hf O O O Hf O O O O Hf Hf O Hf Hf Hf O O O Hf O O O O O Hf O Mg O Ca Mg O Ca Ca O Mg O O O O Mg Ca", "tags": "0111010001010011100100100000110011000100101011101110101000011010111101111122111211212222112221121111121221112222222211111211121212211212222112221111111111111111", "positions_angstrom": [[2.293, 9.936, 7.05], [7.619, 0.39, 9.92], [4.0, 6.672, 11.844], [2.597, 7.33, 11.25], [10.026, 10.475, 7.255], [0.27, 6.508, 12.273], [7.614, 9.796, 5.947], [3.198, 8.731, 6.456], [0.568, 2.601, 8.523], [7.597, 0.98, 13.741], [9.346, 1.275, 5.159], [4.374, 1.429, 11.787], [1.461, 1.271, 8.531], [9.196, 4.045, 5.29], [5.47, 2.243, 12.771], [5.26, 5.302, 9.215], [6.486, 5.784, 14.822], [6.15, 9.936, 8.102], [1.002, 10.329, 7.95], [6.211, 1.676, 14.178], [3.392, 6.002, 7.332], [3.493, 7.612, 7.609], [8.253, 7.748, 12.949], [0.441, 7.893, 5.656], [5.853, 1.203, 6.141], [0.282, 7.858, 7.297], [1.754, 5.787, 7.399], [6.083, 5.442, 6.598], [8.488, 5.137, 12.335], [5.185, 0.592, 10.574], [0.398, 6.431, 8.108], [9.341, 2.633, 6.079], [6.18, 4.225, 9.879], [1.068, 3.456, 12.321], [2.081, 8.043, 5.384], [0.166, 2.857, 6.981], [4.703, 9.292, 5.974], [1.81, 2.718, 11.104], [6.062, 10.117, 6.486], [10.09, 9.16, 5.074], [10.285, 3.205, 15.434], [6.029, 2.026, 8.601], [1.218, 2.381, 15.392], [9.2, 10.286, 5.85], [0.77, 9.582, 9.381], [1.315, 3.469, 9.677], [0.571, 10.277, 10.827], [9.614, 5.577, 7.512], [1.375, 1.112, 11.154], [4.872, 9.751, 15.569], [9.655, 2.12, 9.239], [6.267, 6.156, 8.041], [3.415, 5.548, 12.906], [4.55, 5.86, 6.131], [3.432, 2.626, 11.159], [10.116, 6.56, 5.144], [7.469, 5.895, 5.824], [5.995, 3.833, 6.602], [8.076, 2.392, 7.059], [6.137, 0.583, 9.277], [5.0, 7.675, 12.585], [9.087, 5.544, 5.935], [8.769, 1.455, 10.379], [3.85, 4.76, 8.302], [0.76, 8.943, 11.744], [9.737, 6.039, 14.497], [4.679, 6.221, 10.42], [1.02, 7.392, 11.127], [6.465, 2.39, 7.084], [8.288, 2.499, 11.445], [0.468, 6.806, 9.69], [9.187, 6.387, 13.025], [6.48, 7.014, 18.996], [8.178, 0.657, 18.773], [4.681, 0.411, 20.916], [8.173, 1.673, 22.495], [9.998, 1.767, 18.919], [1.15, 5.904, 18.806], [2.959, 3.333, 17.557], [6.419, 2.824, 22.924], [4.591, 4.656, 17.145], [6.522, 8.464, 17.548], [9.919, 4.259, 21.393], [2.865, 1.81, 19.014], [4.68, 5.661, 20.911], [9.926, 0.383, 22.869], [1.17, 0.416, 20.912], [4.675, 6.921, 22.492], [1.141, 4.456, 17.459], [0.989, 1.21, 14.339], [9.929, 8.074, 22.922], [8.177, 8.389, 21.109], [4.678, 8.388, 21.104], [1.282, 1.931, 17.016], [4.643, 7.49, 17.361], [4.674, 1.673, 22.495], [4.638, 2.147, 17.309], [4.664, 5.947, 18.747], [5.13, 0.596, 14.757], [6.426, 3.165, 17.41], [2.974, 9.754, 19.119], [1.171, 1.674, 22.494], [6.112, 8.723, 15.373], [1.17, 3.14, 21.102], [1.172, 6.924, 22.489], [9.89, 7.034, 19.076], [1.12, 7.288, 17.189], [9.867, 3.264, 17.505], [6.43, 0.383, 22.867], [4.673, 3.135, 21.1], [2.923, 5.631, 22.854], [9.926, 9.511, 21.396], [8.169, 5.667, 20.912], [2.922, 4.254, 21.39], [8.171, 3.14, 21.104], [1.165, 5.664, 20.909], [2.548, 3.348, 15.347], [2.996, 4.527, 19.248], [6.428, 4.484, 19.13], [9.922, 8.486, 17.679], [8.251, 9.728, 17.336], [2.923, 8.071, 22.92], [1.061, 9.757, 17.287], [4.684, 0.744, 18.818], [9.814, 4.492, 19.242], [6.424, 5.631, 22.868], [6.439, 9.739, 19.237], [6.423, 8.073, 22.926], [2.793, 8.449, 17.502], [6.429, 9.506, 21.398], [8.181, 0.416, 20.913], [1.193, 0.632, 18.763], [8.156, 5.847, 18.803], [6.422, 4.258, 21.395], [5.004, 10.036, 17.195], [9.921, 2.825, 22.922], [2.923, 0.382, 22.862], [8.175, 6.921, 22.496], [2.922, 2.823, 22.92], [8.16, 2.054, 17.245], [9.941, 9.748, 19.285], [1.176, 8.391, 21.098], [9.92, 5.632, 22.864], [2.926, 9.507, 21.395], [6.302, 2.897, 15.248], [6.37, 7.395, 13.891], [2.864, 7.014, 19.008], [9.518, 2.43, 13.401], [7.305, 4.121, 11.327], [6.436, 1.787, 19.001], [2.132, 9.927, 13.723], [4.712, 4.57, 14.692], [9.564, 0.257, 11.246], [8.197, 5.787, 15.635], [8.242, 7.22, 17.107], [3.603, 0.313, 12.562], [8.214, 4.563, 17.17], [3.35, 9.164, 15.503], [1.499, 5.103, 13.221], [7.587, 9.786, 12.259]]}, "structure_after_r2SCAN": {"cell_angstrom": [10.5, 10.5, 28.0], "elements": "O O Si O O O O Si Si O O Si O O O Si O O Si Si Si O O Si O O O Si O O Si Si O O O O O Si Si O O O Si Si O O Si O O Si O O O O O O O O O Si O Si Si O O O O Si Si O O Si O Hf O Hf O Hf Hf O O Hf Hf O O O O Hf O O O O O O O Hf O Hf O Hf O Hf O O Hf O O Hf O O O Hf O Hf O O O O O Hf O O O Hf O O O O Hf Hf O Hf Hf Hf O O O Hf O O O O O Hf O Mg O Ca Mg O Ca Ca O Mg O O O O Mg Ca", "tags": "0111010001010011100100100000110011000100101011101110101000011010111101111122111211212222112221121111121221112222222211111211121212211212222112221111111111111111", "positions_angstrom": [[2.293, 9.936, 7.05], [7.582, 0.413, 9.929], [4.12, 6.605, 11.815], [2.774, 7.514, 11.41], [10.026, 10.475, 7.255], [0.561, 6.5, 12.263], [7.614, 9.796, 5.947], [3.198, 8.731, 6.456], [0.568, 2.601, 8.523], [7.557, 0.326, 13.338], [9.346, 1.275, 5.159], [4.251, 1.136, 11.662], [1.461, 1.271, 8.531], [9.196, 4.045, 5.29], [5.349, 1.789, 12.74], [5.264, 5.274, 9.204], [6.846, 4.93, 13.991], [6.15, 9.936, 8.102], [1.002, 10.329, 7.95], [6.224, 0.998, 13.92], [3.392, 6.002, 7.332], [3.493, 7.612, 7.609], [8.496, 7.467, 12.994], [0.441, 7.893, 5.656], [5.853, 1.203, 6.141], [0.282, 7.858, 7.297], [1.754, 5.787, 7.399], [6.083, 5.442, 6.598], [8.823, 5.424, 11.42], [5.082, 0.397, 10.437], [0.398, 6.431, 8.108], [9.341, 2.633, 6.079], [6.162, 4.23, 9.95], [1.19, 3.332, 12.345], [2.081, 8.043, 5.384], [0.166, 2.857, 6.981], [4.703, 9.292, 5.974], [1.831, 2.661, 11.063], [6.062, 10.117, 6.486], [10.09, 9.16, 5.074], [10.506, 2.536, 15.146], [6.029, 2.026, 8.601], [1.411, 1.66, 15.056], [9.2, 10.286, 5.85], [0.784, 9.549, 9.349], [1.337, 3.467, 9.663], [0.564, 10.234, 10.796], [9.614, 5.577, 7.512], [1.273, 1.113, 11.082], [5.058, 8.937, 15.254], [9.646, 2.107, 9.258], [6.267, 6.156, 8.041], [3.508, 5.462, 12.83], [4.55, 5.86, 6.131], [3.447, 2.447, 11.087], [10.116, 6.56, 5.144], [7.469, 5.895, 5.824], [5.995, 3.833, 6.602], [8.076, 2.392, 7.059], [6.122, 0.576, 9.253], [5.318, 7.493, 12.442], [9.087, 5.544, 5.935], [8.763, 1.428, 10.409], [3.85, 4.76, 8.302], [0.757, 8.886, 11.675], [9.899, 5.304, 13.99], [4.593, 6.243, 10.303], [1.212, 7.398, 11.089], [6.465, 2.39, 7.084], [8.348, 2.456, 11.533], [0.654, 6.8, 9.673], [9.423, 6.155, 12.67], [6.723, 6.183, 18.652], [8.419, -0.177, 18.424], [4.918, -0.449, 20.552], [8.41, 0.813, 22.13], [10.23, 0.928, 18.594], [1.39, 5.083, 18.45], [3.205, 2.492, 17.199], [6.656, 1.964, 22.559], [4.853, 3.838, 16.77], [6.754, 7.649, 17.226], [10.157, 3.398, 21.028], [3.071, 0.97, 18.651], [4.918, 4.8, 20.546], [10.164, -0.478, 22.505], [1.407, -0.444, 20.547], [4.912, 6.06, 22.128], [1.388, 3.633, 17.135], [1.048, 0.495, 14.035], [10.166, 7.213, 22.558], [8.414, 7.529, 20.744], [4.915, 7.527, 20.739], [1.456, 1.129, 16.665], [4.889, 6.631, 17.006], [4.911, 0.813, 22.131], [4.876, 1.312, 16.999], [4.904, 5.105, 18.393], [5.225, -0.186, 14.46], [6.652, 2.338, 17.112], [3.192, 8.912, 18.777], [1.408, 0.813, 22.129], [6.34, 7.958, 15.125], [1.407, 2.28, 20.738], [1.41, 6.064, 22.124], [10.113, 6.205, 18.679], [1.369, 6.443, 16.814], [10.093, 2.439, 17.194], [6.667, -0.478, 22.502], [4.91, 2.274, 20.736], [3.16, 4.771, 22.49], [10.163, 8.65, 21.031], [8.406, 4.806, 20.547], [3.159, 3.394, 21.025], [8.408, 2.279, 20.74], [1.402, 4.804, 20.544], [2.811, 2.507, 15.056], [3.258, 3.692, 18.884], [6.662, 3.655, 18.788], [10.154, 7.653, 17.289], [8.486, 8.902, 16.988], [3.161, 7.211, 22.556], [1.304, 8.922, 16.902], [4.901, -0.082, 18.489], [10.031, 3.665, 18.878], [6.661, 4.771, 22.504], [6.67, 8.907, 18.882], [6.661, 7.212, 22.561], [3.041, 7.613, 17.162], [6.666, 8.646, 21.033], [8.418, -0.445, 20.549], [1.414, -0.211, 18.398], [8.388, 5.024, 18.424], [6.659, 3.398, 21.03], [5.149, 9.192, 16.883], [10.158, 1.964, 22.558], [3.161, -0.479, 22.498], [8.412, 6.06, 22.132], [3.16, 1.962, 22.556], [8.402, 1.229, 16.906], [10.189, 8.895, 18.909], [1.413, 7.53, 20.734], [10.157, 4.772, 22.5], [3.164, 8.646, 21.031], [6.481, 2.16, 15.013], [6.682, 6.785, 13.613], [3.102, 6.184, 18.656], [9.555, 1.594, 13.315], [7.484, 4.152, 11.266], [6.676, 0.94, 18.67], [2.302, 9.243, 13.498], [4.903, 3.854, 14.243], [9.532, 0.147, 11.195], [8.402, 4.933, 15.174], [8.44, 6.384, 16.699], [3.416, -0.003, 12.305], [8.415, 3.752, 16.779], [3.571, 8.291, 15.151], [1.449, 4.968, 13.241], [7.492, 9.166, 11.894]]}, "run_times": ["melt and quench of 2 cells with the learned potential PET-MAD, 64 runs (160 atoms): 2,110 to 10,808 s each on 4 vCPUs (AMD EPYC, Intel Xeon).", "r²SCAN relaxation, 128 runs (160 atoms): 82 to 822 s each on 16 vCPUs (AMD EPYC, Intel Xeon).", "HSE06 single point, 4 runs (160 atoms): 378 to 899 s each on 16 vCPUs (AMD EPYC, Intel Xeon)."]}